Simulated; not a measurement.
{"subject": "A step of wet etching: the Si–N bond of Si(NH₂)₂(OH)–NH₂, attacked in water by H₃O⁺ (hydrolysis), with 3 further water molecules", "context": "The cluster is a free molecule that stands for one site of silicon nitride, with no lattice to hold it. The etchant is met in acid baths. Clusters and etchants are crossed systematically, so this needn't be a workable etch, and one step's rate isn't a film's etch rate.", "cluster_smiles": "N[Si:1](N)(O)[NH2:2]", "etchant_smiles": "[OH3+:3]", "numbered_atoms": "1 is the centre, 2 leaves it, and 3 or an atom like it attacks. Protons on N, O, S and halogens are free to move, so the names are of the starting forms.", "total_charge": 1, "method": {"search": "A learned potential (OrbMol-v2), with a correction for the solvent that we fitted to DFT, searched at random for the complexes, intermediates and saddles, with protons passing directly or by way of the other molecules. It kept only paths on which the named etchant breaks the named bond, though a water may bind the centre too, and which leave the cluster's other bonds whole. So an attack by another of the molecules, on another bond or on a capping group may be faster. Most of that search ran on a quicker network that we taught to copy the potential, which then refined the lowest. All structures are closed shells, so no path by way of radicals, or of the solid's own electrons and holes, was searched.", "structures_and_vibrations": "B3LYP-D4 in PySCF, in a C-PCM continuum of water with SMD's radii (but at least 2 Å for metals), then converged the lowest candidates, followed each saddle downhill to both its ends by relaxations in short steps, and gave the vibrations, by differences of its forces. Its basis is def2-SVP on H to F, and def2-TZVP on heavier atoms without the main groups' f functions, with diffuse functions on N, chalcogens and halogens. Every structure, vibration and energy here is from DFT or beyond. ", "energies": "Final energies are single points by PySCF, in the def2-TZVPD basis with density fitting, in SMD's continuum of water at 25 °C, with SMD18's radii for Br and I and at least 2 Å for each metal. Elements past Kr have def2's scalar-relativistic core potentials, and there is no other relativity, no spin–orbit coupling and no counterpoise correction. The second continuum is C-PCM, with 1.2 times the van der Waals radii (1.32 Å for H, and at least 2.4 Å for metals) and no surface tensions. The values in a vacuum are on the same structures. There most ions with two or more negative charges don't bind their last electrons, which only the basis holds in. CCSD(T) is a composite estimate of its basis limit in a vacuum, with ωB97M-V's solvation energy added: Hartree–Fock in quadruple zeta, MP2's correlation extrapolated from triple and quadruple zeta (both by PySCF), and Psi4's DLPNO-CCSD(T) less its local MP2 in triple zeta, with its normal cut-offs, but for a tight one on pairs and looser ones on triples. The bases are jun-cc-pV(n+d)Z for H, B to F and Al to Cl, cc-pwCVnZ for the d block, and aug-cc-pwCVnZ less its highest diffuse shell for the heavier p block, with core potentials from Cu on. The d block's outer cores and the heavier p block's d shells are correlated, and other cores are frozen. On 14 small reactions of ours, the local approximation was 0.014 eV (0.6% of their mean size) from canonical CCSD(T) on average, and at most 0.04 eV (3%), and bound every complex a little too weakly.", "charges_and_bond_orders": "Charges, Wiberg's bond orders (both in intrinsic atomic orbitals) and frontier levels are ωB97M-V's in SMD. Atoms are numbered by their lines in that point's own structure, and angles are in degrees.", "free_energies": "A free energy adds to each method's energy the zero-point and thermal terms of a rigid rotor and harmonic oscillator, with Grimme's free-rotor entropy for soft modes, at 1 mol/L. Each state is the lowest arrangement that was found for it, with no symmetry number or entropy of conformers, so values are for one bond. Changes of conformer and of hydrogen bonds, the moves of protons away from an intermediate's centre or within the reactants' and products' complexes, and a metal's uptake of water are all taken to be fast.", "barriers_and_rates": "The barrier is the largest rise in free energy along the path, from the separate reactants, their complex, or any intermediate that is reached before that rise's top. B3LYP-D4, with estimated thermal terms, judges which minima off the path are so reached. But where such a minimum seemed deep enough to raise the barrier, and its way in lay within about 30 kJ/mol of that top, ωB97M-V at 25 °C settles it for all methods. Every method's barrier is along the path that is lowest by ωB97M-V, which needn't be its own lowest. Rates are Eyring's, with no tunnelling or recrossing. The continuum is that of pure water at 25 °C at every temperature, which is a rough stand-in for a hot or concentrated bath, and its own entropy is counted in the energy. Bringing molecules together costs a gas's entropy here, so a barrier from the separate reactants probably grows too fast with temperature, by roughly 15 kJ/mol in 100 K, and these rates give no reliable activation energy."}, "known_errors": "These calculations missed their check against measurements, in every method. On 31 measured rates of molecules in water, ωB97M-V's barriers are 13 kJ/mol (17%) off on average, which is over a hundredfold in rate. It orders 49 of 53 clearly different pairs of molecules' rates rightly, but its differences are about as far off as the measured ones are large. Against 19 etch rates of Si, Ge and their compounds, each taken as one site's barrier, it's 27 kJ/mol (30%) off, and orders only 16 of 21 clear pairs rightly, so it doesn't predict selectivities. Its 22 activation energies are 30 kJ/mol (51%) too low on average. No molecule tested an oxidation, fluoride's attack on Si, or any bond of Si or Ge but Si–O, and nothing tested HfO₂, ZrO₂, a low-k film or any III–V compound but AlN. For Si–N bonds, ωB97M-V's barriers are 38 kJ/mol (40%) too low on average against six etch rates of silicon nitride, and they wrongly make it faster than silica in dilute HF. Water's own path also runs in such a bath, so a barrier above water's doesn't mean that this etchant slows the step. In our own tests, three new searches in place of the one, with an earlier and less thorough way of following them up, moved 102 barriers by 4 kJ/mol (6%) on average, 13 of them by over 10, and by at most 26. Converging and vibrating the structures again in a triple-zeta basis on every atom moved 21 smaller cases' barriers by 1.2 kJ/mol (1.4%) on average, and by at most 4. The forces leave out the grid's response. Adding it, on a finer grid, moved 34 structures' free energies by 0.3 kJ/mol on average (0.4% of a typical barrier), and by at most 3.", "separate_reactants": {"about": "The zero of every level is the cluster alone at 1 mol/L, and the etchant together with its waters at 1 mol/L, each in the continuum.", "cluster": {"centre": "Si2", "centre's_charge": 1.79, "centre's_neighbours": [{"atoms": "Si2–N4", "group": "NH₂, which leaves", "length_ang": 1.707, "bond_order": 0.83, "charge": -1.06, "hydrogen_bonds_accepted": 0}, {"atoms": "Si2–N1", "group": "NH₂", "length_ang": 1.719, "bond_order": 0.8, "charge": -1.07, "hydrogen_bonds_accepted": 0, "angle_from_the_leaving_atom": 105}, {"atoms": "Si2–N3", "group": "NH₂", "length_ang": 1.716, "bond_order": 0.8, "charge": -1.06, "hydrogen_bonds_accepted": 0, "angle_from_the_leaving_atom": 106}, {"atoms": "Si2–O5", "group": "OH", "length_ang": 1.669, "bond_order": 0.7, "charge": -0.93, "hydrogen_bonds_accepted": 0, "angle_from_the_leaving_atom": 119}], "highest_filled_eV": -9.306, "lowest_empty_eV": 0.772}, "etchant_with_its_waters": {"molecules": "H₃O⁺ + 3 H₂O", "highest_filled_eV": -12.24, "imaginary_modes_counted_as_real_per_cm": ["30i"]}}, "mechanism": "associative: the centre takes a new group, and the bond breaks afterwards", "lowest_path_found": [{"point": "the reactants' complex", "molecules": "SiH₈N₃O⁺ + 4 H₂O", "free_energy_at_25_C_kJ_per_mol": {"ωB97M-V": -22.6, "PBE0-D3(BJ)": -27.9, "r²SCAN-D4": -26.6, "LC-ωPBE-D3(BJ)": -21.9, "CCSD(T)": -21.6, "ωB97M-V in C-PCM": -31.5}, "energy_without_thermal_terms_by_ωB97M-V_kJ_per_mol": -92.3, "centre": "Si2", "centre's_charge": 1.83, "centre's_neighbours": [{"atoms": "Si2–N5", "group": "NH₃, which leaves", "length_ang": 1.855, "bond_order": 0.52, "charge": -0.8, "hydrogen_bonds_accepted": 0}, {"atoms": "Si2–N1", "group": "NH₂", "length_ang": 1.681, "bond_order": 0.89, "charge": -1.05, "hydrogen_bonds_accepted": 0, "angle_from_the_leaving_atom": 112}, {"atoms": "Si2–N3", "group": "NH₂", "length_ang": 1.685, "bond_order": 0.88, "charge": -1.06, "hydrogen_bonds_accepted": 0, "angle_from_the_leaving_atom": 101}, {"atoms": "Si2–O4", "group": "OH", "length_ang": 1.628, "bond_order": 0.79, "charge": -0.93, "hydrogen_bonds_accepted": 0, "angle_from_the_leaving_atom": 102}]}, {"point": "saddle 1", "what": "Between the two ends of its descents, Si2–O7 forms.", "unstable_mode_per_cm": "94i", "that_mode_mostly_changes": ["Si2–O7"], "free_energy_at_25_C_kJ_per_mol": {"ωB97M-V": -2.3, "PBE0-D3(BJ)": -2.2, "r²SCAN-D4": -5.7, "LC-ωPBE-D3(BJ)": 0.2, "CCSD(T)": 1.5, "ωB97M-V in C-PCM": -9.5}, "energy_without_thermal_terms_by_ωB97M-V_kJ_per_mol": -76.0, "centre": "Si2", "centre's_charge": 1.81, "centre's_neighbours": [{"atoms": "Si2–N5", "group": "NH₃, which leaves", "length_ang": 1.874, "bond_order": 0.52, "charge": -0.77, "hydrogen_bonds_accepted": 0}, {"atoms": "Si2–N1", "group": "NH₂", "length_ang": 1.697, "bond_order": 0.84, "charge": -1.06, "hydrogen_bonds_accepted": 0, "angle_from_the_leaving_atom": 101}, {"atoms": "Si2–N3", "group": "NH₂", "length_ang": 1.717, "bond_order": 0.8, "charge": -1.02, "hydrogen_bonds_accepted": 1, "angle_from_the_leaving_atom": 99}, {"atoms": "Si2–O4", "group": "OH", "length_ang": 1.622, "bond_order": 0.81, "charge": -0.92, "hydrogen_bonds_accepted": 0, "angle_from_the_leaving_atom": 95}, {"atoms": "Si2–O7", "group": "OH₂", "length_ang": 2.626, "bond_order": 0.11, "charge": -0.78, "hydrogen_bonds_accepted": 0, "angle_from_the_leaving_atom": 175}]}, {"point": "intermediate 1", "what": "an adduct", "molecules": "SiH₁₀N₃O₂⁺ + 3 H₂O", "free_energy_at_25_C_kJ_per_mol": {"ωB97M-V": -24.6, "PBE0-D3(BJ)": -26.5, "r²SCAN-D4": -30.5, "LC-ωPBE-D3(BJ)": -27.0, "CCSD(T)": -24.1, "ωB97M-V in C-PCM": -28.0}, "energy_without_thermal_terms_by_ωB97M-V_kJ_per_mol": -101.0, "centre": "Si2", "centre's_charge": 1.77, "centre's_neighbours": [{"atoms": "Si2–N5", "group": "NH₃, which leaves", "length_ang": 1.96, "bond_order": 0.44, "charge": -0.77, "hydrogen_bonds_accepted": 0}, {"atoms": "Si2–N1", "group": "NH₂", "length_ang": 1.709, "bond_order": 0.83, "charge": -1.04, "hydrogen_bonds_accepted": 0, "angle_from_the_leaving_atom": 91}, {"atoms": "Si2–N3", "group": "NH₂", "length_ang": 1.746, "bond_order": 0.74, "charge": -1.02, "hydrogen_bonds_accepted": 1, "angle_from_the_leaving_atom": 91}, {"atoms": "Si2–O4", "group": "OH", "length_ang": 1.676, "bond_order": 0.7, "charge": -0.92, "hydrogen_bonds_accepted": 0, "angle_from_the_leaving_atom": 86}, {"atoms": "Si2–O7", "group": "OH₂", "length_ang": 1.888, "bond_order": 0.42, "charge": -0.72, "hydrogen_bonds_accepted": 0, "angle_from_the_leaving_atom": 179}], "imaginary_modes_counted_as_real_per_cm": ["131i"]}, {"point": "saddle 2", "what": "Between the two ends of its descents, H22 moves from O8 to O6.", "unstable_mode_per_cm": "295i", "that_mode_mostly_changes": ["O8–H22", "O6–H22"], "free_energy_at_25_C_kJ_per_mol": {"ωB97M-V": -9.6, "PBE0-D3(BJ)": -15.7, "r²SCAN-D4": -22.8, "LC-ωPBE-D3(BJ)": -12.3, "CCSD(T)": -6.9, "ωB97M-V in C-PCM": -11.6}, "energy_without_thermal_terms_by_ωB97M-V_kJ_per_mol": -87.2, "note": "By ωB97M-V, with the thermal terms, it lies under a neighbouring minimum, and so is no barrier from that side.", "centre": "Si2", "centre's_charge": 1.76, "centre's_neighbours": [{"atoms": "Si2–N5", "group": "NH₃, which leaves", "length_ang": 2.0, "bond_order": 0.41, "charge": -0.77, "hydrogen_bonds_accepted": 0}, {"atoms": "Si2–N1", "group": "NH₂", "length_ang": 1.759, "bond_order": 0.72, "charge": -1.01, "hydrogen_bonds_accepted": 1, "angle_from_the_leaving_atom": 90}, {"atoms": "Si2–N3", "group": "NH₂", "length_ang": 1.718, "bond_order": 0.82, "charge": -1.05, "hydrogen_bonds_accepted": 0, "angle_from_the_leaving_atom": 89}, {"atoms": "Si2–O4", "group": "OH", "length_ang": 1.677, "bond_order": 0.7, "charge": -0.94, "hydrogen_bonds_accepted": 0, "angle_from_the_leaving_atom": 85}, {"atoms": "Si2–O8", "group": "OH", "length_ang": 1.819, "bond_order": 0.5, "charge": -0.81, "hydrogen_bonds_accepted": 1, "angle_from_the_leaving_atom": 178}], "other_changing_bonds": [{"atoms": "O6–H22", "length_ang": 1.142, "bond_order": 0.49}, {"atoms": "O8–H22", "length_ang": 1.293, "bond_order": 0.35}]}, {"point": "intermediate 2", "what": "an adduct", "molecules": "SiH₉N₃O₂ + H₃O⁺ + 2 H₂O", "free_energy_at_25_C_kJ_per_mol": {"ωB97M-V": -1.3, "PBE0-D3(BJ)": -9.1, "r²SCAN-D4": -16.2, "LC-ωPBE-D3(BJ)": -3.8, "CCSD(T)": 0.1, "ωB97M-V in C-PCM": -4.8}, "energy_without_thermal_terms_by_ωB97M-V_kJ_per_mol": -86.5, "note": "It's the same molecule as intermediate 4, but for its conformer and any protons away from the centre, with a like group named as the one that leaves. So no saddle need be crossed between them.", "centre": "Si2", "centre's_charge": 1.77, "centre's_neighbours": [{"atoms": "Si2–N5", "group": "NH₃, which leaves", "length_ang": 2.047, "bond_order": 0.4, "charge": -0.77, "hydrogen_bonds_accepted": 0}, {"atoms": "Si2–N1", "group": "NH₂", "length_ang": 1.758, "bond_order": 0.72, "charge": -1.01, "hydrogen_bonds_accepted": 1, "angle_from_the_leaving_atom": 88}, {"atoms": "Si2–N3", "group": "NH₂", "length_ang": 1.716, "bond_order": 0.83, "charge": -1.04, "hydrogen_bonds_accepted": 0, "angle_from_the_leaving_atom": 88}, {"atoms": "Si2–O4", "group": "OH", "length_ang": 1.698, "bond_order": 0.66, "charge": -0.88, "hydrogen_bonds_accepted": 1, "angle_from_the_leaving_atom": 88}, {"atoms": "Si2–O9", "group": "OH", "length_ang": 1.77, "bond_order": 0.54, "charge": -0.85, "hydrogen_bonds_accepted": 1, "angle_from_the_leaving_atom": 178}]}, {"point": "saddle 3", "what": "Between the two ends of its descents, H18 moves from O6 to O7 and H20 moves from O7 to N1.", "unstable_mode_per_cm": "765i", "that_mode_mostly_changes": ["O6–H18", "O7–H18"], "free_energy_at_25_C_kJ_per_mol": {"ωB97M-V": -5.5, "PBE0-D3(BJ)": -14.7, "r²SCAN-D4": -23.9, "LC-ωPBE-D3(BJ)": -9.7, "CCSD(T)": -1.3, "ωB97M-V in C-PCM": -8.7}, "energy_without_thermal_terms_by_ωB97M-V_kJ_per_mol": -78.1, "note": "By ωB97M-V, with the thermal terms, it lies under a neighbouring minimum, and so is no barrier from that side.", "centre": "Si2", "centre's_charge": 1.77, "centre's_neighbours": [{"atoms": "Si2–N5", "group": "NH₃, which leaves", "length_ang": 2.032, "bond_order": 0.39, "charge": -0.77, "hydrogen_bonds_accepted": 0}, {"atoms": "Si2–N1", "group": "NH₂", "length_ang": 1.784, "bond_order": 0.66, "charge": -0.97, "hydrogen_bonds_accepted": 1, "angle_from_the_leaving_atom": 88}, {"atoms": "Si2–N3", "group": "NH₂", "length_ang": 1.718, "bond_order": 0.83, "charge": -1.04, "hydrogen_bonds_accepted": 0, "angle_from_the_leaving_atom": 88}, {"atoms": "Si2–O4", "group": "OH", "length_ang": 1.68, "bond_order": 0.7, "charge": -0.94, "hydrogen_bonds_accepted": 0, "angle_from_the_leaving_atom": 84}, {"atoms": "Si2–O8", "group": "OH", "length_ang": 1.768, "bond_order": 0.56, "charge": -0.89, "hydrogen_bonds_accepted": 1, "angle_from_the_leaving_atom": 177}], "other_changing_bonds": [{"atoms": "N1–H20", "length_ang": 1.547, "bond_order": 0.24}, {"atoms": "O6–H18", "length_ang": 1.221, "bond_order": 0.41}, {"atoms": "O7–H18", "length_ang": 1.204, "bond_order": 0.43}, {"atoms": "O7–H20", "length_ang": 1.068, "bond_order": 0.6}]}, {"point": "intermediate 3", "what": "an adduct", "molecules": "SiH₁₀N₃O₂⁺ + 3 H₂O", "free_energy_at_25_C_kJ_per_mol": {"ωB97M-V": -83.0, "PBE0-D3(BJ)": -85.9, "r²SCAN-D4": -90.3, "LC-ωPBE-D3(BJ)": -85.7, "CCSD(T)": -84.9, "ωB97M-V in C-PCM": -87.8}, "energy_without_thermal_terms_by_ωB97M-V_kJ_per_mol": -171.7, "note": "It's the same molecule as intermediate 5, but for its conformer and any protons away from the centre, with a like group named as the one that leaves. So no saddle need be crossed between them.", "centre": "Si2", "centre's_charge": 1.8, "centre's_neighbours": [{"atoms": "Si2–N5", "group": "NH₃, which leaves", "length_ang": 1.95, "bond_order": 0.46, "charge": -0.77, "hydrogen_bonds_accepted": 0}, {"atoms": "Si2–N1", "group": "NH₃", "length_ang": 1.975, "bond_order": 0.44, "charge": -0.77, "hydrogen_bonds_accepted": 0, "angle_from_the_leaving_atom": 180}, {"atoms": "Si2–N3", "group": "NH₂", "length_ang": 1.738, "bond_order": 0.76, "charge": -1.02, "hydrogen_bonds_accepted": 1, "angle_from_the_leaving_atom": 90}, {"atoms": "Si2–O4", "group": "OH", "length_ang": 1.652, "bond_order": 0.75, "charge": -0.94, "hydrogen_bonds_accepted": 0, "angle_from_the_leaving_atom": 93}, {"atoms": "Si2–O7", "group": "OH", "length_ang": 1.668, "bond_order": 0.72, "charge": -0.92, "hydrogen_bonds_accepted": 0, "angle_from_the_leaving_atom": 87}]}, {"point": "saddle 4", "what": "Between the two ends of its descents, Si2–N5 breaks.", "unstable_mode_per_cm": "126i", "that_mode_mostly_changes": ["Si2–N5"], "free_energy_at_25_C_kJ_per_mol": {"ωB97M-V": -49.5, "PBE0-D3(BJ)": -52.1, "r²SCAN-D4": -56.1, "LC-ωPBE-D3(BJ)": -47.0, "CCSD(T)": -47.5, "ωB97M-V in C-PCM": -59.1}, "energy_without_thermal_terms_by_ωB97M-V_kJ_per_mol": -120.8, "centre": "Si2", "centre's_charge": 1.87, "centre's_neighbours": [{"atoms": "Si2–N5", "group": "NH₃, which leaves", "length_ang": 2.934, "bond_order": 0.08, "charge": -0.86, "hydrogen_bonds_accepted": 0}, {"atoms": "Si2–N1", "group": "NH₃", "length_ang": 1.839, "bond_order": 0.55, "charge": -0.8, "hydrogen_bonds_accepted": 0, "angle_from_the_leaving_atom": 172}, {"atoms": "Si2–N3", "group": "NH₂", "length_ang": 1.713, "bond_order": 0.8, "charge": -1.02, "hydrogen_bonds_accepted": 1, "angle_from_the_leaving_atom": 81}, {"atoms": "Si2–O4", "group": "OH", "length_ang": 1.612, "bond_order": 0.82, "charge": -0.93, "hydrogen_bonds_accepted": 0, "angle_from_the_leaving_atom": 80}, {"atoms": "Si2–O7", "group": "OH", "length_ang": 1.633, "bond_order": 0.78, "charge": -0.9, "hydrogen_bonds_accepted": 0, "angle_from_the_leaving_atom": 74}]}, {"point": "the products' complex", "molecules": "SiH₉N₂O₃⁺ + NH₃ + 2 H₂O", "free_energy_at_25_C_kJ_per_mol": {"ωB97M-V": -127.3, "PBE0-D3(BJ)": -126.2, "r²SCAN-D4": -135.7, "LC-ωPBE-D3(BJ)": -127.6, "CCSD(T)": -130.8, "ωB97M-V in C-PCM": -133.6}, "energy_without_thermal_terms_by_ωB97M-V_kJ_per_mol": -208.1, "centre": "Si2", "centre's_charge": 1.84, "centre's_neighbours": [{"atoms": "Si2–N5", "group": "NH₃, which leaves", "length_ang": 3.882, "bond_order": 0, "charge": -0.83, "hydrogen_bonds_accepted": 1}, {"atoms": "Si2–N1", "group": "NH₃", "length_ang": 1.962, "bond_order": 0.43, "charge": -0.76, "hydrogen_bonds_accepted": 0}, {"atoms": "Si2–N3", "group": "NH₃", "length_ang": 1.961, "bond_order": 0.45, "charge": -0.77, "hydrogen_bonds_accepted": 0}, {"atoms": "Si2–O4", "group": "OH", "length_ang": 1.652, "bond_order": 0.74, "charge": -0.94, "hydrogen_bonds_accepted": 0}, {"atoms": "Si2–O6", "group": "OH", "length_ang": 1.67, "bond_order": 0.7, "charge": -0.92, "hydrogen_bonds_accepted": 0}, {"atoms": "Si2–O8", "group": "OH", "length_ang": 1.643, "bond_order": 0.76, "charge": -0.96, "hydrogen_bonds_accepted": 0}]}], "barrier": {"at_25_C_kJ_per_mol": {"ωB97M-V": 33.5, "PBE0-D3(BJ)": 33.8, "r²SCAN-D4": 34.2, "LC-ωPBE-D3(BJ)": 38.7, "CCSD(T)": 37.4, "ωB97M-V in C-PCM": 28.8}, "range_over_the_methods_kJ_per_mol": 9.9, "that_range_as_percent_of_ωB97M-V's_barrier": 30, "by_ωB97M-V_it_runs": "from intermediate 3 to saddle 4", "its_parts_by_ωB97M-V_kJ_per_mol": {"energy_in_a_vacuum": 22.9, "the_continuum": 27.9, "zero_point_energy": -13.2, "thermal_enthalpy": 2.3, "minus_T_times_entropy": -6.5}, "the_same_rise_by_the_structures'_B3LYP-D4_kJ_per_mol": 21.2}, "rates": [{"celsius": 25, "barrier_by_ωB97M-V_kJ_per_mol": 33.5, "log10_of_the_rate_per_second_with_1_mol_per_L_of_etchant": {"ωB97M-V": 6.9, "PBE0-D3(BJ)": 6.9, "r²SCAN-D4": 6.8, "LC-ωPBE-D3(BJ)": 6.0, "CCSD(T)": 6.2, "ωB97M-V in C-PCM": 7.8}}, {"celsius": 80, "barrier_by_ωB97M-V_kJ_per_mol": 32.6, "log10_of_the_rate_per_second_with_1_mol_per_L_of_etchant": {"ωB97M-V": 8.0, "PBE0-D3(BJ)": 8.0, "r²SCAN-D4": 8.0, "LC-ωPBE-D3(BJ)": 7.3, "CCSD(T)": 7.5, "ωB97M-V in C-PCM": 8.6}}, {"celsius": 160, "barrier_by_ωB97M-V_kJ_per_mol": 31.3, "log10_of_the_rate_per_second_with_1_mol_per_L_of_etchant": {"ωB97M-V": 9.2, "PBE0-D3(BJ)": 9.2, "r²SCAN-D4": 9.1, "LC-ωPBE-D3(BJ)": 8.6, "CCSD(T)": 8.7, "ωB97M-V in C-PCM": 9.1}}], "another_path": {"mechanism": "associative: the centre takes a new group, and the bond breaks afterwards", "points": ["the reactants' complex", "saddle 1", "intermediate 1", "saddle 2", "intermediate 2", {"point": "intermediate 4", "what": "an adduct", "molecules": "SiH₉N₃O₂ + H₃O⁺ + 2 H₂O", "free_energy_at_25_C_kJ_per_mol": {"ωB97M-V": -2.8, "PBE0-D3(BJ)": -14.0, "r²SCAN-D4": -20.3, "LC-ωPBE-D3(BJ)": -8.0, "CCSD(T)": 1.2, "ωB97M-V in C-PCM": -2.9}, "energy_without_thermal_terms_by_ωB97M-V_kJ_per_mol": -86.4, "note": "It's the same molecule as intermediate 2, but for its conformer and any protons away from the centre, with a like group named as the one that leaves. So no saddle need be crossed between them.", "centre": "Si2", "centre's_charge": 1.78, "centre's_neighbours": [{"atoms": "Si2–N5", "group": "NH₂, which leaves", "length_ang": 1.75, "bond_order": 0.75, "charge": -1.01, "hydrogen_bonds_accepted": 1}, {"atoms": "Si2–N1", "group": "NH₂", "length_ang": 1.749, "bond_order": 0.75, "charge": -1.01, "hydrogen_bonds_accepted": 1, "angle_from_the_leaving_atom": 120}, {"atoms": "Si2–N3", "group": "NH₃", "length_ang": 2.002, "bond_order": 0.41, "charge": -0.77, "hydrogen_bonds_accepted": 0, "angle_from_the_leaving_atom": 88}, {"atoms": "Si2–O4", "group": "OH", "length_ang": 1.679, "bond_order": 0.71, "charge": -0.92, "hydrogen_bonds_accepted": 0, "angle_from_the_leaving_atom": 119}, {"atoms": "Si2–O7", "group": "OH", "length_ang": 1.802, "bond_order": 0.52, "charge": -0.83, "hydrogen_bonds_accepted": 1, "angle_from_the_leaving_atom": 93}], "imaginary_modes_counted_as_real_per_cm": ["93i"]}, {"point": "saddle 5", "what": "Between the two ends of its descents, H23 moves from O8 to O9 and H25 moves from O9 to N5.", "unstable_mode_per_cm": "712i", "that_mode_mostly_changes": ["O8–H23", "O9–H23"], "free_energy_at_25_C_kJ_per_mol": {"ωB97M-V": -1.1, "PBE0-D3(BJ)": -12.7, "r²SCAN-D4": -21.2, "LC-ωPBE-D3(BJ)": -6.1, "CCSD(T)": 3.6, "ωB97M-V in C-PCM": -4.6}, "energy_without_thermal_terms_by_ωB97M-V_kJ_per_mol": -78.9, "centre": "Si2", "centre's_charge": 1.77, "centre's_neighbours": [{"atoms": "Si2–N5", "group": "NH₂, which leaves", "length_ang": 1.777, "bond_order": 0.68, "charge": -0.97, "hydrogen_bonds_accepted": 1}, {"atoms": "Si2–N1", "group": "NH₂", "length_ang": 1.713, "bond_order": 0.84, "charge": -1.04, "hydrogen_bonds_accepted": 0, "angle_from_the_leaving_atom": 125}, {"atoms": "Si2–N3", "group": "NH₃", "length_ang": 2.067, "bond_order": 0.38, "charge": -0.77, "hydrogen_bonds_accepted": 0, "angle_from_the_leaving_atom": 86}, {"atoms": "Si2–O4", "group": "OH", "length_ang": 1.704, "bond_order": 0.65, "charge": -0.88, "hydrogen_bonds_accepted": 1, "angle_from_the_leaving_atom": 113}, {"atoms": "Si2–O7", "group": "OH", "length_ang": 1.739, "bond_order": 0.59, "charge": -0.9, "hydrogen_bonds_accepted": 1, "angle_from_the_leaving_atom": 91}], "other_changing_bonds": [{"atoms": "N5–H25", "length_ang": 1.571, "bond_order": 0.23}, {"atoms": "O8–H23", "length_ang": 1.22, "bond_order": 0.41}, {"atoms": "O9–H23", "length_ang": 1.204, "bond_order": 0.43}, {"atoms": "O9–H25", "length_ang": 1.059, "bond_order": 0.61}]}, "intermediate 3", "saddle 4", "the products' complex"], "barrier_at_25_C_kJ_per_mol": {"ωB97M-V": 33.5, "PBE0-D3(BJ)": 33.8, "r²SCAN-D4": 34.2, "LC-ωPBE-D3(BJ)": 38.7, "CCSD(T)": 37.4, "ωB97M-V in C-PCM": 28.8}}, "other_minima": [{"point": "intermediate 5", "what": "an adduct", "molecules": "SiH₁₀N₃O₂⁺ + 3 H₂O", "free_energy_at_25_C_kJ_per_mol": {"ωB97M-V": -82.2, "PBE0-D3(BJ)": -84.8, "r²SCAN-D4": -89.3, "LC-ωPBE-D3(BJ)": -84.5, "CCSD(T)": -84.6, "ωB97M-V in C-PCM": -87.1}, "energy_without_thermal_terms_by_ωB97M-V_kJ_per_mol": -171.0, "note": "It's the same molecule as intermediate 3, but for its conformer and any protons away from the centre, with a like group named as the one that leaves. So no saddle need be crossed between them.", "centre": "Si2", "centre's_charge": 1.8, "centre's_neighbours": [{"atoms": "Si2–N5", "group": "NH₂, which leaves", "length_ang": 1.738, "bond_order": 0.76, "charge": -1.02, "hydrogen_bonds_accepted": 1}, {"atoms": "Si2–N1", "group": "NH₃", "length_ang": 1.952, "bond_order": 0.46, "charge": -0.77, "hydrogen_bonds_accepted": 0, "angle_from_the_leaving_atom": 90}, {"atoms": "Si2–N3", "group": "NH₃", "length_ang": 1.975, "bond_order": 0.44, "charge": -0.77, "hydrogen_bonds_accepted": 0, "angle_from_the_leaving_atom": 90}, {"atoms": "Si2–O4", "group": "OH", "length_ang": 1.651, "bond_order": 0.75, "charge": -0.94, "hydrogen_bonds_accepted": 0, "angle_from_the_leaving_atom": 120}, {"atoms": "Si2–O7", "group": "OH", "length_ang": 1.668, "bond_order": 0.72, "charge": -0.92, "hydrogen_bonds_accepted": 0, "angle_from_the_leaving_atom": 122}]}], "net_reaction": {"about": "That bond's reaction with the neutral reagent, between separate molecules in the continuum with no explicit water, each at 1 mol/L but for water, which is pure. Against eight measured equilibria, ωB97M-V's net reactions are 28 kJ/mol (109%) too favourable for the four in which HF replaces a borate's OH, and 6 (47%) off on average for the rest.", "smiles": "N[Si](N)(N)O + O >> N + N[Si](N)(O)O", "free_energy_at_25_C_kJ_per_mol": {"ωB97M-V": -50.6, "PBE0-D3(BJ)": -48.2, "r²SCAN-D4": -52.9, "LC-ωPBE-D3(BJ)": -48.1, "CCSD(T)": -50.1, "ωB97M-V in C-PCM": -55.1}, "energy_without_thermal_terms_by_ωB97M-V_kJ_per_mol": -40.5}, "other_saddles_or_held_points": {"about": "These are the structures' own B3LYP-D4 energies, with no thermal terms, above the reactants' complex. None is on the paths above.", "list": [{"between": ["intermediate 4", "an adduct"], "is_a_saddle": true, "energy_kJ_per_mol": 19.5, "changing_bonds_ang": ["O–H 1.34", "O–H 1.11"]}, {"between": ["intermediate 5", "intermediate 4"], "is_a_saddle": true, "energy_kJ_per_mol": 20.0, "changing_bonds_ang": ["N–H 1.79", "O–H 1.38", "O–H 1.09"]}, {"between": ["intermediate 3", "intermediate 1"], "is_a_saddle": true, "energy_kJ_per_mol": 23.6, "changing_bonds_ang": ["N–H 1.75", "O–H 1.35", "O–H 1.11", "O–H 1.05", "O–H 1.47"]}, {"between": ["the reactants' complex", "an adduct"], "is_a_saddle": true, "energy_kJ_per_mol": 31.4, "changing_bonds_ang": ["Si–O 3.21"]}, {"between": ["intermediate 3", "an adduct"], "is_a_saddle": true, "energy_kJ_per_mol": 35.2, "changing_bonds_ang": ["O–H 1.22", "O–H 1.04", "O–H 1.53", "O–H 1.50", "O–H 1.03", "O–H 1.20"]}, {"between": ["the reactants' complex", "an adduct"], "is_a_saddle": true, "energy_kJ_per_mol": 39.0, "changing_bonds_ang": ["Si–O 2.36"]}]}, "starts_in_the_search": 9274, "doubts": ["Some of these results are doubtful; see the notes after them."], "series": ["Si–NH₂, with NH₂ or OH on the centre, in which what changes is the number of OH groups on the centre", "Si(NH₂)₂(OH)–NH₂ with each etchant"], "structures_ang": {"the separate cluster": ["N 0.001 1.604 -0.238", "Si 0.127 -0.075 0.105", "N -1.036 -0.932 1.031", "N 0.137 -0.829 -1.426", "O 1.470 -0.211 1.086", "H -0.708 1.931 -0.892", "H 0.132 2.283 0.509", "H -1.070 -0.804 2.040", "H -1.974 -1.060 0.658", "H 0.073 -1.840 -1.516", "H 0.624 -0.414 -2.216", "H 2.225 0.349 0.857"], "the reactants' complex": ["N 2.048 2.818 0.119", "Si 1.058 1.460 0.115", "N 0.566 1.050 -1.444", "O 1.742 0.370 1.112", "N -0.573 1.785 0.936", "O -1.789 -0.977 -1.631", "O -1.859 -0.736 1.105", "O 0.541 -2.030 1.192", "O 0.321 -2.728 -1.407", "H 2.674 3.038 0.890", "H 1.888 3.613 -0.494", "H -0.243 0.453 -1.621", "H 1.250 0.985 -2.195", "H 1.346 -0.540 1.188", "H -0.451 2.157 1.886", "H -1.145 2.469 0.424", "H -2.001 -0.910 -0.670", "H -2.607 -1.260 -2.065", "H -0.438 -2.124 -1.600", "H -2.556 -0.981 1.732", "H -1.082 -1.313 1.305", "H 0.856 -2.747 1.762", "H -1.147 0.913 1.033", "H 0.542 -2.382 0.260", "H 1.058 -2.381 -1.932"], "saddle 1": ["N 2.251 1.450 0.423", "Si 1.160 0.479 -0.442", "N -0.173 1.269 -1.181", "O 0.979 -1.076 -0.015", "N 2.163 0.095 -1.978", "O -2.588 -0.692 1.199", "O -0.434 1.013 1.576", "O -2.339 -0.542 -1.497", "O -0.447 -2.240 1.924", "H 1.891 2.198 1.011", "H 3.078 1.029 0.844", "H -0.003 1.716 -2.083", "H -0.709 1.905 -0.591", "H 0.467 -1.407 0.772", "H 2.446 0.940 -2.490", "H 3.031 -0.404 -1.744", "H -1.310 -1.781 1.794", "H -3.505 -0.617 1.505", "H 1.660 -0.505 -2.644", "H -1.259 0.478 1.535", "H 0.001 0.735 2.395", "H -1.542 0.052 -1.473", "H -2.022 -1.374 -1.880", "H -0.184 -2.032 2.834", "H -2.614 -0.690 0.206"], "intermediate 1": ["N -1.930 1.217 0.095", "Si -0.600 0.250 0.563", "N -0.601 -1.494 0.649", "O 0.847 0.969 1.006", "N -1.108 0.389 2.451", "O 2.070 -2.333 0.776", "O -0.079 0.119 -1.247", "O 2.132 -1.185 -1.682", "O -0.002 2.327 -2.675", "H -2.635 1.558 0.741", "H -2.203 1.355 -0.873", "H -1.104 -1.933 1.419", "H -0.849 -1.982 -0.212", "H 1.494 1.105 0.300", "H -2.040 0.013 2.653", "H -1.107 1.363 2.773", "H 2.088 -3.302 0.781", "H 1.102 -2.087 0.821", "H -0.450 -0.111 3.058", "H -0.069 0.966 -1.790", "H 0.785 -0.377 -1.447", "H 2.890 -0.585 -1.766", "H 2.258 -1.652 -0.814", "H -0.275 3.099 -2.153", "H -0.614 2.311 -3.429"], "saddle 2": ["N -0.255 -0.367 1.737", "Si 0.987 -0.043 0.534", "N 2.493 0.719 0.857", "O 0.690 -0.710 -0.976", "N 1.830 -1.810 0.948", "O -2.040 1.396 -0.819", "O -2.673 -0.787 0.452", "O 0.177 1.543 0.169", "O -0.931 0.504 -3.069", "H -0.572 0.458 2.246", "H -0.080 -1.105 2.418", "H 3.324 0.233 1.178", "H 2.585 1.726 0.945", "H 0.198 -0.178 -1.629", "H 1.163 -2.579 0.836", "H 2.607 -2.012 0.312", "H -1.803 1.105 -1.744", "H -2.433 0.577 -0.365", "H -1.369 -0.166 -3.619", "H -1.812 -0.739 0.973", "H -3.381 -0.723 1.112", "H -1.014 1.512 -0.333", "H 2.202 -1.875 1.901", "H 0.698 2.157 -0.371", "H -0.591 1.165 -3.694"], "intermediate 2": ["N -1.403 -0.561 0.711", "Si 0.010 -1.045 -0.217", "N 0.155 -2.484 -1.140", "O 1.381 -0.069 0.005", "N 0.608 -2.131 1.412", "O 1.899 2.393 -1.014", "O -1.291 2.125 1.356", "O -0.678 2.408 -1.122", "O -0.542 -0.059 -1.580", "H -2.242 -0.434 0.144", "H -1.660 -1.114 1.527", "H -0.142 -2.535 -2.110", "H 0.469 -3.382 -0.787", "H 2.014 -0.302 0.697", "H -0.040 -2.900 1.611", "H 0.659 -1.569 2.268", "H 1.822 1.484 -0.622", "H 2.318 2.939 -0.330", "H -0.002 -0.144 -2.379", "H -1.338 1.124 1.248", "H -2.180 2.401 1.630", "H -0.980 2.434 -0.141", "H 1.532 -2.559 1.292", "H 0.322 2.600 -1.099", "H -0.691 1.379 -1.361"], "saddle 3": ["N -0.290 -0.351 1.710", "Si 0.993 0.012 0.525", "N 2.514 0.691 0.940", "O 0.716 -0.657 -0.991", "N 1.791 -1.812 0.932", "O -2.160 1.325 -0.832", "O -2.543 -0.692 0.442", "O 0.228 1.572 0.197", "O -0.935 0.493 -3.089", "H -0.545 0.468 2.266", "H -0.114 -1.112 2.367", "H 3.340 0.167 1.213", "H 2.661 1.694 0.993", "H 0.212 -0.124 -1.632", "H 1.109 -2.562 0.788", "H 2.576 -2.018 0.307", "H -1.899 1.046 -1.748", "H -2.455 0.308 -0.223", "H -1.297 -0.201 -3.664", "H -1.639 -0.636 1.008", "H -3.280 -0.601 1.068", "H -1.263 1.549 -0.411", "H 2.143 -1.908 1.889", "H 0.750 2.166 -0.361", "H -0.614 1.181 -3.694"], "intermediate 3": ["N -0.240 -2.764 0.432", "Si 0.571 -0.965 0.501", "N 0.761 -0.988 -1.226", "O -0.851 -0.456 1.169", "N 1.377 0.809 0.581", "O -1.371 0.498 -2.358", "O 1.781 -1.478 1.529", "O -1.529 2.160 1.531", "O -0.456 2.632 -0.937", "H -0.563 -3.068 1.357", "H 0.385 -3.499 0.082", "H -0.687 -0.105 -1.963", "H 1.479 -0.400 -1.647", "H -1.019 2.638 2.202", "H 0.877 1.513 0.014", "H 1.395 1.166 1.542", "H 0.743 -1.881 -1.718", "H 2.352 0.803 0.265", "H -2.220 0.173 -2.021", "H -1.190 2.491 0.664", "H 1.809 -2.406 1.799", "H -0.450 3.458 -1.442", "H -1.031 0.500 1.345", "H -1.069 -2.773 -0.172", "H -0.856 1.944 -1.529"], "saddle 4": ["N -0.547 -2.189 -0.260", "Si 0.478 -0.928 0.600", "N 1.175 -0.113 -0.736", "O -0.566 -0.055 1.463", "N 2.361 0.784 2.059", "O -2.439 -0.934 -1.923", "O 1.364 -1.941 1.525", "O -1.777 2.074 0.458", "O -0.892 1.340 -2.018", "H -1.039 -2.797 0.408", "H 0.004 -2.816 -0.860", "H -0.085 0.882 -1.662", "H 1.873 0.598 -0.517", "H -1.507 2.003 -0.489", "H 1.995 1.673 1.709", "H 2.209 0.801 3.071", "H 1.544 -0.708 -1.481", "H 3.374 0.819 1.919", "H -3.266 -0.734 -1.458", "H -1.393 2.906 0.773", "H 2.037 -1.464 2.040", "H -0.606 1.850 -2.791", "H -1.011 0.765 1.094", "H -1.286 -1.753 -0.871", "H -1.998 -0.062 -2.052"], "the products' complex": ["N 1.200 1.280 -1.718", "Si 0.955 0.051 -0.209", "N 0.775 -1.191 1.299", "O 0.270 -1.006 -1.279", "N -0.698 3.563 -0.274", "O 2.618 0.081 -0.064", "O -2.085 -1.985 1.646", "O 0.035 1.119 0.633", "O -0.966 -3.316 -0.500", "H 1.783 0.853 -2.445", "H 1.661 2.155 -1.451", "H -0.215 -1.411 1.495", "H 1.155 -0.791 2.162", "H -0.141 -1.853 -0.979", "H -1.257 3.538 -1.131", "H 0.086 4.194 -0.457", "H 1.251 -2.088 1.156", "H 3.036 -0.436 0.639", "H -1.607 -3.606 -1.168", "H 0.315 1.532 -2.168", "H -2.412 -2.447 2.434", "H -2.761 -1.319 1.445", "H -0.215 2.026 0.256", "H -1.506 -2.961 0.242", "H -1.277 4.018 0.436"], "saddle 5": ["N 2.678 0.432 0.801", "Si 1.031 0.204 0.391", "N 0.636 1.893 1.515", "O -0.008 -0.641 1.445", "N 0.176 1.040 -0.924", "O -0.736 -2.596 -1.741", "O 1.281 -1.196 -0.609", "O -2.210 -1.528 0.183", "O -2.421 0.693 -0.741", "H 3.409 -0.153 0.406", "H 3.048 1.150 1.415", "H -0.361 2.126 1.538", "H 0.935 1.802 2.491", "H -0.274 -0.216 2.273", "H 0.407 0.663 -1.845", "H 0.306 2.051 -0.974", "H 1.117 2.721 1.147", "H 0.035 -2.056 -1.417", "H -0.944 -2.248 -2.621", "H -1.787 -2.038 -0.573", "H 1.722 -1.927 -0.152", "H -1.432 -1.320 0.775", "H -2.418 -0.429 -0.304", "H -2.807 0.691 -1.633", "H -1.385 0.882 -0.849"], "intermediate 5": ["N -0.608 1.430 -0.639", "Si -0.230 -0.417 -1.145", "N 0.141 -2.282 -1.678", "O 1.361 -0.315 -0.719", "N -1.401 -0.985 0.008", "O -0.090 -0.984 2.526", "O -0.653 0.009 -2.702", "O 2.444 1.757 0.677", "O 0.199 1.708 2.233", "H -0.014 2.087 -1.154", "H -0.459 1.622 0.365", "H 0.438 -2.847 -0.875", "H -0.660 -2.767 -2.098", "H 1.706 1.863 1.326", "H -1.785 -1.923 -0.094", "H -2.151 -0.356 0.292", "H 0.907 -2.336 -2.358", "H -0.564 -1.075 1.656", "H -0.719 -1.302 3.191", "H 2.488 2.602 0.205", "H -0.603 -0.655 -3.404", "H 0.083 0.757 2.488", "H 1.730 0.485 -0.270", "H -1.575 1.694 -0.857", "H 0.013 2.230 3.028"]}, "notes_on_the_results": {"doubts": ["For intermediate 1: a further imaginary mode of 131i cm⁻¹ remained, though it was pushed along that mode and relaxed again."]}, "run_times": ["search by a learned potential (OrbMol-v2) plus a model of solvation (25 atoms): 923 s on 32 vCPUs (AMD EPYC).", "convergence of saddles, with the descents to their ends, by B3LYP-D4 in C-PCM water, in PySCF, 10 runs (25 atoms): 195 to 945 s each on 8 vCPUs (AMD EPYC, Intel Xeon).", "relaxation of the lowest candidates by B3LYP-D4 in C-PCM water, in PySCF, 10 runs (25 atoms): 57 to 330 s each on 8 vCPUs (AMD EPYC, Intel Xeon).", "vibrations by B3LYP-D4 in C-PCM water, in PySCF, 12 runs (25 atoms): 455 to 1,363 s each on 16 vCPUs (AMD EPYC, Intel Xeon).", "def2-TZVPD single points in PySCF, in four functionals in SMD water, and in ωB97M-V also in C-PCM and a vacuum, 19 runs (3 to 25 atoms): 14 to 811 s each on 4 vCPUs (AMD EPYC, Intel Xeon).", "search by a learned potential (OrbMol-v2) plus a model of solvation, 4 runs (11 to 13 atoms): 59 to 310 s each on 16 vCPUs (AMD EPYC, Intel Xeon).", "relaxation of the lowest candidates by B3LYP-D4 in C-PCM water, in PySCF, 5 runs (3 to 13 atoms): 17 to 146 s each on 4 vCPUs (AMD EPYC, Intel Xeon).", "vibrations by B3LYP-D4 in C-PCM water, in PySCF, 5 runs (3 to 13 atoms): 7 to 191 s each on 4 vCPUs (AMD EPYC, Intel Xeon).", "search by a learned potential (OrbMol-v2) plus a model of solvation, 2 runs (3 to 4 atoms): 10 to 14 s each on 4 vCPUs (AMD EPYC)."]}